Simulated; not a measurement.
{"formula": "Cs2AuBrF8", "space_group": "Immm", "property": "effective masses", "method": {"name": "r²SCAN without spin–orbit coupling or phonons, as the bare bands' conductivity masses, averaged over each edge's carriers at 300 K", "program": "The DFT code and BoltzTraP2 26.3.1"}, "notes": ["A carrier's mass is the harmonic mean over directions.", "The distance to the next band is the least at one k-point, among the states within 0.1 eV of the edge.", "A density-of-states mass gives the effective density of states at 300 K, and can lie under the conductivity mass where a band isn't parabolic.", "Spin–orbit coupling on its heavy atoms can change the masses markedly.", "Values are capped at 50 mₑ. A heavier mass is only rough, and the interpolation's noise can make it far too light.", "Coordinates of k are in the reciprocal axes of the conventional cell.", "The remaining notes are on the crystal's structure and ground state.", "In our tests on compounds of Rh, Ir, Pd, Pt or Au with oxygen or a halogen, the gap in r²SCAN was typically 30 to 50% narrower than HSE06's, which may itself be too wide."], "caution": "Some of these results are doubtful; see the notes after them.", "structure": {"cell": {"a": 5.413, "b": 6.723, "c": 12.59}, "sites": [["Cs", "4i", 0, 0, 0.2179], ["Au", "2b", 0, 0.5, 0.5], ["Br", "2d", 0.5, 0, 0.5], ["F", "4g", 0, 0.2155, 0], ["F", "4j", 0.5, 0, 0.3472], ["F", "8l", 0, 0.3021, 0.3886]], "relaxed_in": "r²SCAN", "starting_structure": "a calculated one, made by putting other elements into a structure from the Materials Project or the Crystallography Open Database and relaxing it with the learned potential PET-OMat"}, "values": {"electron_mass_mₑ": "over 50", "electron_masses_by_direction_mₑ": {"along c": "over 50", "along b": "over 50", "along a": "over 50"}, "electron_density_of_states_mass_mₑ": 33, "effective_density_of_conduction_states_at_300_K_per_cm3": 4.7e+21, "conduction_bottom_at": "zone-boundary point k = (0, 0, 1)", "distance_to_the_next_conduction_band_eV": 1.24, "hole_mass_mₑ": 9.6, "hole_masses_by_direction_mₑ": {"along b": 5.5, "along a": 7.7, "along c": "over 50"}, "hole_density_of_states_mass_mₑ": 11, "effective_density_of_valence_states_at_300_K_per_cm3": 8.9e+20, "valence_top_at": "zone-boundary point k = (0.5, 0, 0.5)", "distance_to_the_next_valence_band_eV": 0.45}, "ground_state": {"method": "r²SCAN", "program": "dft", "energy_above_hull_meV_per_atom": 0, "magnetic_order": "none"}, "notes_on_the_results": {"notes": ["The conduction band comes within 0.02 eV of its bottom at the zone-boundary point k = (0.5, 0, 0.5) too.", "Electrons, whose edge lies at the zone-boundary point k = (0, 0, 1): 88 mₑ along c, 180 along b and 350 along a, with a harmonic mean of 150. Their band comes within 0.02 eV of that edge at the zone-boundary point k = (0.5, 0, 0.5), where the gap counts as direct. Their density-of-states mass, with all bands and valleys, is 32.7 mₑ. At the edge's own wavevector, the next band lies 1.36 eV higher. Among the states within 0.1 eV of the edge, that vertical distance falls to about 1.24 eV.", "Holes, whose edge lies at the zone-boundary point k = (0.5, 0, 0.5): 5.52 mₑ along b, 7.72 along a and 560 along c, with a harmonic mean of 9.61. Their density-of-states mass, with all bands and valleys, is 10.8 mₑ. At the edge's own wavevector, the next band lies 0.62 eV lower. Among the states within 0.1 eV of the edge, that vertical distance falls to about 0.45 eV."], "on_the_method": {"known_error": "We have no test on bands as narrow as its electrons' and holes', whose masses depend strongly on the functional, and whose real carriers often hop as small polarons."}}, "run_times": {"this_property": ["r²SCAN single point with band energies, 2 runs (12 atoms, 48 k-points): 10 s (bands at 2 k-points) and 17 s (bands at 48 k-points) on 4 vCPUs (Intel Xeon).", "r²SCAN single point with band energies, 3 runs (12 atoms, 48 k-points): from 14 s (bands at 125 k-points) to 52 s (bands at 320 k-points) on 16 vCPUs (Intel Xeon), summing to 86 s.", "BoltzTraP2, band interpolation and Boltzmann transport (12 atoms, 2 bands, 133 irreducible k-points): 3 s on 4 vCPUs (AMD EPYC).", "Together these used 25 vCPU-minutes."]}}